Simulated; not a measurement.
{"title": "AsHC(CH₃)₃* → AsH* + H* + CH₂C(CH₃)₂(g), at two bonded surface atoms (Ga–AsHC(CH₃)₃ and Sb–H) on GaSb(110)", "sort": "β-hydride elimination", "process": "epitaxy on GaSb from the vapour, or its doping, pretreatment or contamination", "equation": "AsHC(CH₃)₃* → AsH* + H* + CH₂C(CH₃)₂(g)", "surface": "GaSb(110): unreconstructed, and the face of cleavage rather than the usual one of growth. It is clean but for the reacting site. The site is two bonded surface atoms (Ga and Sb), of which the first bears AsHC(CH₃)₃ and the second H. In the equation, * marks a group on the surface.", "series": [{"series": "β-hydride elimination, as the crystal changes (reaction: AsHC(CH₃)₃* → AsH* + H* + CH₂C(CH₃)₂(g); face: (110); cover of the other sites: none; site: two bonded surface atoms; other atom's group: H)", "what_changes": "the crystal", "here": "GaSb, at two bonded surface atoms (Ga–AsHC(CH₃)₃ and Sb–H)"}, {"series": "β-hydride elimination, as the reaction changes (crystal: GaSb; face: (110); cover of the other sites: none; site: two bonded surface atoms; other atom's group: H)", "what_changes": "the reaction", "here": "AsHC(CH₃)₃* → AsH* + H* + CH₂C(CH₃)₂(g), at two bonded surface atoms (Ga–AsHC(CH₃)₃ and Sb–H)"}], "method": {"slab": "The slab has 5 atomic layers, and was built at the bulk's r²SCAN+rVV10 lattice constants. Its lowest layer is held, as is the underside's ending of H. The top's reconstruction and cover were chosen, and weren't tested against others. For this record DFT relaxed all but the 24 held atoms of the slab's 88 (Ga₃₀Sb₃₀AsC₄H₂₃), in a periodic cell of 12.95 by 12.21 Å at 90° (1.58 nm²) that is 27.5 Å high.", "dft": "Plane-wave PAW DFT in our DFT code, with a cutoff of 510 eV (around which the plane waves fade out), a 2×2 mesh of k-points shifted from Γ by 0.5 and 0.5 of a step, Gaussian smearing of 0.02 eV and a dipole correction. Each gas is one molecule in a box, at the same cutoff. Structures were converged on r²SCAN+rVV10's own forces, to 0.03 eV/Å unless a doubt says otherwise, by our optimiser, in which a learned potential only chooses the next point. Each energy is then a single point with a search for lower electronic states, magnetic ones included. The values in HSE06-D3(BJ), rev-vdW-DF2, RPBE and ωB97M-V are such single points on r²SCAN+rVV10's structures, and not those methods' own minima or saddles. RPBE has no dispersion term, so can put a state that dispersion binds, as it does a large adsorbed molecule, far too high.", "search": "Paths were searched with the potential PET-MAD (PET-MAD-S 1.6, learned from r²SCAN without spin), with D3(BJ) added. From 9 choices of reacting atoms it relaxed 300 poses with the bonds half made, tried to climb from 18 of them to saddles, and drove the bonds from 30 other starts, and found 14 paths, repeats included. The choices were of these sorts: the group's β H atom goes to a surface Sb atom that is bonded to its site; the group's β H atom goes to a surface Sb atom that is three or more bonds from its site. 4 of the lowest paths were then tried in DFT. A path, or another reaction altogether, may exist.", "zero_point_terms": "They are harmonic, from the vibrations of 20 atoms at and around the reacting bonds, with all the others held. Each is for r²SCAN+rVV10's own states, and needn't suit a method whose value is between others.", "warnings": "The optimiser's points go through the program's interface for dynamics, which can warn of a trajectory's energy whenever the search jumps to an unrelated structure. A real change of electronic state at a given structure shows against its single point, and is then listed as a doubt."}, "known_errors": ["Too few measurements were found to check this sort of step. Against 2 barriers to ethylene's leaving from ethyl groups on Si(001), with and without Ge, with zero-point terms added and the lowest of our mechanisms for each, r²SCAN+rVV10 was off by 0.06 eV on average (3% of their mean size), and too high in 1. On the same structures the error was 0.17 eV (9%) in HSE06-D3(BJ), 0.16 eV (8%) in rev-vdW-DF2, 0.59 eV (31%) in RPBE. Both references rest on desorption peaks with an assumed prefactor, and are uncertain by about 15%.", "In 94 random steps of this kind, a second search with two to four times the tries found a path more than 0.1 eV lower, or one with no barrier, in 6, where barriers averaged 1.0 eV. Six slower ones hadn't ended, and neither search can find a mechanism that wasn't among its routes.", "On our structures, mostly of non-metals, VASP's single points repeated 133 of r²SCAN+rVV10's barriers to 0.008 eV on average (1% of their mean size), and 159 reaction energies to 0.012 eV (1%). A finer k-mesh moved such values by under 0.01 eV on average (under 1%), and by 0.17 eV at most.", "Energies are electronic ones, extrapolated to no smearing, with no zero-point, thermal or entropy terms and no spin–orbit coupling. They hold for this slab and coverage, and the slab's size wasn't varied for this case."], "reacting_bonds": {"where_the_product's_search_began": "the group's β H atom goes to a surface Sb atom that is three or more bonds from its site", "bonds_to_form": ["H82–Sb10"], "bonds_to_break": ["C80–H82", "As74–C75"], "bonds_free_to_break_or_stay": ["As74–C80"]}, "outcome": "No path for this step was found, so the barrier is unknown. One search ended thus: “The search hadn't ended after 540 DFT calculations.” The surface after the step is the product that the potential put first, relaxed by DFT. The lowest product found is another.", "values": [{"quantity": "barrier", "definition": "No path was found.", "eV": null}, {"quantity": "reaction energy", "definition": "The energy of the products apart less that of the surface before the step. It's negative where the step releases energy.", "eV": {"r²SCAN+rVV10": 2.37, "HSE06-D3(BJ)": 2.5, "rev-vdW-DF2": 2.13, "RPBE": 1.62, "ωB97M-V": 2.39}, "agreement": "The slab's 4 methods with dispersion agree on the sign, and span 0.37 eV, or 16% of r²SCAN+rVV10's value. RPBE, without dispersion, has the same sign as r²SCAN+rVV10.", "zero_point_term_to_add_eV": {"r²SCAN+rVV10": -0.2}}, {"quantity": "reaction energy to the lowest product found", "definition": "The same equation's energy, to the lowest product of a separate search over sites and conformers, which was built by rule and relaxed by DFT. No path to that product was calculated. This case's series take this value. Its route or site, before it relaxed: with the group's As atom in the trough, on three atoms of the surface. In it Ga2 is bonded to H77, Sb10, Sb14 and Sb11; Ga8 is bonded to As74, Sb20, Sb5 and Sb4; Ga9 is bonded to Sb5, Sb6 and Sb21; Sb11 is bonded to Ga23, Ga3, As74 and Ga2; As74 is bonded to H88, Ga8 and Sb11; H77 is bonded to Ga2.", "eV": {"r²SCAN+rVV10": 1.26, "HSE06-D3(BJ)": 1.37, "rev-vdW-DF2": 1.12, "RPBE": 0.55, "ωB97M-V": 1.39}, "agreement": "The slab's 4 methods with dispersion agree on the sign, and span 0.27 eV, or 21% of r²SCAN+rVV10's value. RPBE, without dispersion, has the same sign as r²SCAN+rVV10."}], "states": {"about": "All of these are r²SCAN+rVV10's, unless a key names another method. An atom's number is its place in the cell, and a bonded neighbour is any atom within about 1.3 times the sum of the covalent radii, which at a saddle can be a mere contact. Energies count from the surface before the step, with any arriving gas far away. Stiff vibrations are the harmonic ones above 1300 cm⁻¹, of the atoms around the reacting bonds alone. A slab's gap and edges are those of the whole thin slab at its k-points, surface states and underside included, so they aren't the material's own. Those points omit Γ, so they can overstate even the slab's gap, and serve only to compare states. Where a molecule has no bound empty level, its LUMO is a state of its box. The dipole is the whole cell's, and is positive where its positive end is on top.", "in_order": [{"state": "the surface before the step", "is": "a minimum", "energy_eV": 0.0, "lengths_Å": {"H82–Sb10": 6.7, "C80–H82": 1.09, "As74–C75": 2.02, "As74–C80": 2.88}, "bonded_neighbours_Å": {"Sb10": "Ga1 2.62, Ga2 2.63, Ga22 2.68", "As74": "H88 1.52, C75 2.02, Ga8 2.45", "C75": "C84 1.52, C80 1.52, C76 1.53, As74 2.02", "C80": "H83 1.09, H82 1.09, H81 1.10, C75 1.52", "H82": "C80 1.09"}, "bader_charges_e": {"Sb10": -0.26, "As74": 0.27, "C75": -0.18, "C80": 0.03, "H82": -0.01}, "gap_eV": {"r²SCAN+rVV10": 1.35, "HSE06-D3(BJ)": 1.7}, "band_edges_from_the_vacuum_eV": {"r²SCAN+rVV10": {"highest_filled": -4.86, "lowest_empty": -3.51}, "HSE06-D3(BJ)": {"highest_filled": -5.03, "lowest_empty": -3.32}}, "dipole_e_Å": 0.19}, {"state": "the surface after the step", "is": "a minimum", "lengths_Å": {"H82–Sb10": 1.7}, "stiff_vibrations_per_cm": [1935, 2083], "bonded_neighbours_Å": {"Sb10": "H82 1.70, Ga1 2.65, Ga2 2.66, Ga22 2.67", "As74": "H88 1.53, Ga8 2.46, Ga22 2.49", "H82": "Sb10 1.70"}, "bader_charges_e": {"Sb10": 0.01, "As74": -0.18, "H82": -0.27}, "gap_eV": {"r²SCAN+rVV10": 1.26, "HSE06-D3(BJ)": 1.61}, "band_edges_from_the_vacuum_eV": {"r²SCAN+rVV10": {"highest_filled": -4.97, "lowest_empty": -3.71}, "HSE06-D3(BJ)": {"highest_filled": -5.1, "lowest_empty": -3.49}}, "dipole_e_Å": 0.15, "other_bonds_since_the_reactants": "Ga22–As74 formed, and Ga22–Sb34 parted"}, {"state": "the leaving gas", "is": "a molecule of C₄H₈", "bonded_neighbours_Å": {"C75": "C80 1.33, C76 1.50, C84 1.50", "C80": "H83 1.08, H81 1.08, C75 1.33"}, "bader_charges_e": {"C75": -0.01, "C80": -0.05}, "homo_lumo_gap_eV": {"r²SCAN+rVV10": 5.79, "HSE06-D3(BJ)": 6.17}}]}, "structures": {"about": "Positions in Å of the reacting groups and the atoms that hold them, with the vacuum along +z. The slab is periodic in its plane, so two bonded atoms may be printed a cell apart. The minima and saddles are r²SCAN+rVV10's.", "the surface before the step": "Ga1 -0.01 11.67 15.50; Ga2 4.32 11.67 15.53; Ga8 4.53 6.05 16.18; Sb10 2.14 10.40 16.29; Ga22 2.21 9.08 13.96; As74 3.82 7.37 18.12; C75 5.09 6.82 19.60; C76 4.74 7.72 20.78; H77 5.38 7.46 21.64; H78 4.92 8.77 20.55; H79 3.70 7.60 21.09; C80 4.80 5.36 19.94; H81 5.40 5.06 20.81; H82 3.75 5.21 20.20; H83 5.05 4.69 19.12; C84 6.55 7.01 19.21; H85 7.20 6.72 20.05; H86 6.83 6.39 18.36; H87 6.77 8.05 18.96; H88 4.63 8.59 17.71", "the surface after the step": "Ga1 -0.27 11.86 15.46; Ga2 4.53 11.84 15.48; Ga8 4.44 5.91 16.07; Sb10 2.11 10.84 15.97; Ga22 2.32 8.24 15.35; As74 3.11 7.36 17.54; H82 2.09 10.60 17.66; H88 4.08 8.54 17.56"}, "run_times": ["relaxations with the learned potential PET-MAD and D3(BJ) (88 atoms): 44 s on 8 vCPUs (AMD EPYC).", "search for the step's paths with the learned potential PET-MAD and D3(BJ), 2 runs (88 atoms): 1,417 to 2,763 s each on 16 vCPUs (Intel Xeon).", "r²SCAN+rVV10 relaxation in our DFT code, with the learned potential PET-MAD choosing the steps, 8 runs (76 to 88 atoms): 78 to 375 s each on 16 vCPUs (AMD EPYC, AMD EPYC 9755, Intel Xeon, Intel Xeon 6975P-C).", "r²SCAN+rVV10 single point in our DFT code, with a search for lower electronic states, 8 runs (76 to 88 atoms): 130 to 385 s each on 16 vCPUs (AMD EPYC, AMD EPYC 9755, Intel Xeon, Intel Xeon Platinum 8375C).", "r²SCAN+rVV10 search for saddles and their ends in our DFT code, with the learned potential PET-MAD choosing the steps, 2 runs (88 atoms): 15,861 to 18,085 s each on 16 vCPUs (AMD EPYC, Intel Xeon).", "search for the lowest product with the learned potential PET-MAD and D3(BJ), 2 runs (88 atoms): 234 to 625 s each on 16 vCPUs (AMD EPYC, Intel Xeon).", "r²SCAN+rVV10 relaxation of a molecule in our DFT code, with the learned potential PET-MAD choosing the steps (12 atoms): 81 s on 8 vCPUs (Intel Xeon).", "r²SCAN+rVV10 single point of a molecule in our DFT code, with a search for lower electronic states (12 atoms): 116 s on 8 vCPUs (Intel Xeon).", "rev-vdW-DF2 single point in our DFT code, with a search for lower electronic states, 3 runs (76 to 88 atoms): 90 to 190 s each on 16 vCPUs (AMD EPYC, AMD EPYC 9755).", "RPBE single point in our DFT code, with a search for lower electronic states, 3 runs (76 to 88 atoms): 107 to 236 s each on 16 vCPUs (AMD EPYC, AMD EPYC 9755, Intel Xeon).", "HSE06-D3(BJ) single point in our DFT code, with a search for lower electronic states (76 atoms): 1,898 s on 16 vCPUs (AMD EPYC 9755).", "a run of our DFT code that needed more memory (76 atoms): 2,374 s on 16 vCPUs (AMD EPYC 9755).", "ωB97M-V single point in our DFT code, with a search for lower electronic states, 3 runs (76 to 88 atoms): 80 to 92 s each on one H100.", "rev-vdW-DF2 single point of a molecule in our DFT code, with a search for lower electronic states (12 atoms): 78 s on 8 vCPUs (Intel Xeon).", "RPBE single point of a molecule in our DFT code, with a search for lower electronic states (12 atoms): 18 s on 8 vCPUs (Intel Xeon).", "HSE06-D3(BJ) single point of a molecule in our DFT code, with a search for lower electronic states (12 atoms): 109 s on 8 vCPUs (Intel Xeon).", "ωB97M-V single point of a molecule in our DFT code, with a search for lower electronic states (12 atoms): 264 s on 8 vCPUs (Intel Xeon).", "HSE06-D3(BJ) single point in our DFT code, with a search for lower electronic states, 2 runs (76 to 88 atoms): 27 to 29 s each on one H100.", "r²SCAN+rVV10 force constants by finite differences in our DFT code, 2 runs (76 to 88 atoms): 747 to 2,319 s each on 16 vCPUs (AMD EPYC).", "r²SCAN+rVV10 force constants by finite differences in our DFT code (12 atoms): 333 s on 8 vCPUs (Intel Xeon)."]}